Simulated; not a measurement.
{"material": "amorphous Si₆₈B₃₂ oxide", "family": "silicate glasses and oxynitrides", "design": {"base": "Si", "second": "B", "second_percent": 32, "third": null, "third_percent": 0, "fourth": null, "fourth_percent": 0, "nitrogen": 0}, "nominal_atomic_percent": {"B": 11.27, "O": 64.79, "Si": 23.94}, "method": "One cell of this glass, which learned potentials quenched from the melt and DFT then relaxed. One cell's values scatter about the glass's. Springs kept the hot anions from pairing. So fast a quench leaves more disorder than a real glass has, and the composition may really crystallise or unmix. VASP then calculated the cells in r²SCAN+rVV10 at one k-point, without spin. A cell counts as relaxed if no force is over 0.15 eV/Å. A learned potential proposes how the ions follow a strain or a field, and directions in which it slides are pinned. That can leave one cell's modulus a fifth too high. The moduli are Voigt's averages, an upper bound. Neighbours are counted within 1.32 times the cation's usual distance to its three nearest anions, and their means are over the cations. The mean bond length averages each kind of bond's median. The formation energy is from the elements' crystals and molecules, whose runs had their own cutoff and k-meshes, with no correction. The electrons' responses are plain r²SCAN's. The spectrum is of independent electrons on a finer mesh, with the empty bands raised by HSE06's shift. Tauc's line is fitted where α is 30,000 to 200,000 per cm, and no gap is given where it ends well below the cells' lowest transitions. The index is at 633 nm, from ε∞ in a finite field, with that spectrum's dispersion.", "check_against_measurements": {"summary": "Against measurements on dense films and bulk glasses of oxides and oxynitrides, this method's mean error, and its root-mean-square error in a change, were: density 1% low and 5% (45 cases); Young's modulus 18% low and 21% (29 cases); index 1% high and 3% (34 cases); dielectric constant κ 3% low and 37% (76 cases); Tauc gap 13% low and 23% (31 cases, and 1 with no value). Over amorphous materials of all sorts, they were 1% high and 2% for 50 bond lengths, and 1% high and 13% for 53 coordination numbers. No formation energy or thermal conductivity was compared.", "properties": {"density": {"bar": "met", "least_change_taken_as_resolved": "12%"}, "Young's modulus": {"bar": "missed, with an error in a change of 21% (23% among films), against a bar of 11% and 64% for predicting no change", "least_change_taken_as_resolved": "26%"}, "refractive index": {"bar": "missed, with an error in a change of 4.1% among films, against a bar of 3.5% and 19% for predicting no change", "least_change_taken_as_resolved": "7%"}, "dielectric constant κ": {"bar": "missed, with an error in a change of 37% (45% among films), against a bar of 15% and 90% for predicting no change", "least_change_taken_as_resolved": "45%"}, "Tauc gap": {"bar": "missed, with an error in a change of 23%, against a bar of 9% and 39% for predicting no change", "least_change_taken_as_resolved": "26%"}, "mean bond length": {"bar": "missed, with an error in a change of 2.7% among films, against a bar of 2% and 22% for predicting no change", "least_change_taken_as_resolved": "4%"}, "mean coordination number": {"bar": "missed, with an error in a change of 13% (15% among films), against a bar of 10% and 69% for predicting no change", "least_change_taken_as_resolved": "17%"}}}, "atoms_in_the_cell": {"B": 10, "O": 63, "Si": 24}, "density_g_per_cm3": 2.083, "youngs_modulus_gpa": 41.664, "mean_coordination": 3.706, "mean_bond_length_angstrom": 1.561, "formation_energy_ev_per_atom": -2.819, "static_dielectric_constant": 3.446, "refractive_index": 1.447, "tauc_gap_ev": 8.261, "bulk_modulus_gpa": 26.184, "shear_modulus_gpa": 16.871, "electronic_dielectric_constant": 2.073, "hse06_gap_between_levels_at_gamma_ev": 7.227, "failures": [], "structure_from_the_learned_potential": {"cubic_cell_side_angstrom": 11.276, "positions_angstrom": {"B": [[4.488, 4.202, 2.029], [5.742, 7.612, 2.962], [0.934, 5.803, 2.036], [6.721, 6.589, 6.58], [5.113, 0.951, 10.734], [1.671, 1.47, 8.208], [2.554, 5.325, 6.299], [11.104, 10.243, 1.242], [4.22, 7.89, 2.019], [0.573, 6.552, 6.048]], "O": [[5.06, 7.907, 7.878], [8.276, 2.944, 5.748], [7.245, 7.827, 9.239], [11.203, 8.903, 4.312], [7.97, 2.95, 3.218], [1.924, 10.114, 5.597], [5.178, 0.299, 9.536], [7.457, 3.061, 0.673], [3.285, 6.204, 7.034], [10.819, 9.987, 6.709], [6.486, 10.141, 7.877], [8.559, 0.828, 1.558], [3.864, 8.408, 5.593], [4.381, 10.944, 4.979], [1.409, 8.053, 10.583], [8.9, 3.018, 8.645], [5.694, 3.853, 2.547], [0.805, 2.535, 8.158], [5.62, 6.433, 5.769], [10.674, 2.097, 10.307], [4.726, 6.702, 2.596], [10.966, 4.548, 9.323], [6.893, 5.705, 7.622], [1.19, 5.385, 6.381], [1.608, 5.89, 0.857], [0.92, 10.568, 0.422], [0.772, 6.961, 2.766], [6.088, 0.806, 0.409], [0.418, 4.617, 2.447], [6.94, 7.39, 3.491], [3.387, 4.0, 2.812], [6.045, 5.659, 10.183], [10.419, 3.837, 4.642], [11.114, 9.691, 9.315], [10.689, 10.89, 2.345], [6.511, 1.246, 4.64], [7.867, 5.308, 2.129], [4.377, 4.613, 0.737], [3.87, 10.347, 7.457], [9.088, 0.862, 4.14], [1.513, 2.851, 4.12], [9.444, 7.185, 3.086], [9.592, 4.881, 7.008], [8.198, 1.103, 10.269], [8.271, 5.455, 4.781], [10.712, 2.215, 2.567], [10.512, 9.111, 0.666], [1.818, 3.2, 10.483], [5.351, 1.125, 6.95], [0.998, 7.787, 6.467], [8.626, 5.543, 9.481], [5.187, 8.798, 2.458], [1.227, 0.209, 8.019], [4.126, 3.994, 9.507], [4.055, 2.217, 4.765], [10.856, 6.477, 5.114], [9.829, 0.52, 8.321], [2.959, 1.721, 8.611], [3.182, 8.062, 1.202], [4.077, 1.81, 10.993], [7.327, 7.85, 6.641], [3.505, 6.446, 10.404], [3.168, 4.493, 5.432]], "Si": [[7.236, 3.816, 2.091], [3.258, 2.685, 9.901], [4.535, 5.198, 10.524], [9.505, 4.521, 8.586], [7.937, 1.963, 4.499], [10.866, 7.41, 3.781], [0.592, 9.215, 5.758], [0.127, 3.381, 3.451], [2.414, 7.094, 0.129], [11.042, 10.761, 8.102], [8.131, 6.301, 3.39], [5.067, 1.099, 5.332], [4.418, 7.224, 6.547], [9.394, 1.666, 9.372], [7.578, 1.44, 0.44], [9.763, 0.901, 2.651], [5.189, 11.155, 7.987], [0.445, 3.157, 9.635], [7.185, 6.189, 9.17], [3.043, 3.37, 4.272], [9.171, 4.306, 5.548], [3.5, 9.96, 5.912], [0.4, 9.289, 10.761], [6.576, 8.543, 7.933]]}}, "structure_relaxed_by_dft": {"cubic_cell_side_angstrom": 11.258, "positions_angstrom": {"B": [[4.48, 4.209, 2.034], [5.7, 7.604, 2.991], [0.928, 5.79, 2.008], [6.722, 6.553, 6.562], [5.108, 0.935, 10.724], [1.67, 1.448, 8.204], [2.538, 5.315, 6.304], [11.084, 10.224, 1.23], [4.18, 7.887, 2.035], [0.561, 6.546, 6.038]], "O": [[5.063, 7.892, 7.867], [8.271, 2.95, 5.752], [7.252, 7.819, 9.219], [11.193, 8.897, 4.286], [7.965, 2.949, 3.221], [1.93, 10.102, 5.58], [5.18, 0.28, 9.528], [7.444, 3.055, 0.678], [3.267, 6.199, 7.042], [10.792, 9.99, 6.675], [6.489, 10.125, 7.845], [8.545, 0.82, 1.561], [3.862, 8.382, 5.583], [4.4, 10.915, 4.978], [1.41, 8.041, 10.536], [8.892, 3.033, 8.63], [5.689, 3.865, 2.554], [0.804, 2.517, 8.147], [5.604, 6.39, 5.771], [10.653, 2.103, 10.294], [4.697, 6.686, 2.59], [10.975, 4.551, 9.303], [6.903, 5.686, 7.617], [1.17, 5.375, 6.386], [1.61, 5.879, 0.831], [0.89, 10.565, 0.371], [0.755, 6.951, 2.733], [6.078, 0.789, 0.427], [0.417, 4.605, 2.425], [6.906, 7.381, 3.498], [3.381, 4.008, 2.821], [6.056, 5.644, 10.174], [10.396, 3.845, 4.617], [11.042, 9.651, 9.285], [10.676, 10.867, 2.338], [6.507, 1.25, 4.631], [7.863, 5.305, 2.133], [4.372, 4.604, 0.735], [3.867, 10.324, 7.451], [9.085, 0.862, 4.145], [1.506, 2.848, 4.115], [9.411, 7.197, 3.08], [9.597, 4.898, 6.994], [8.176, 1.113, 10.252], [8.248, 5.468, 4.791], [10.691, 2.21, 2.553], [10.506, 9.064, 0.674], [1.828, 3.189, 10.466], [5.347, 1.13, 6.946], [0.982, 7.784, 6.452], [8.643, 5.551, 9.478], [5.115, 8.8, 2.536], [1.22, 0.184, 8.041], [4.14, 3.979, 9.483], [4.04, 2.206, 4.766], [10.839, 6.469, 5.084], [9.807, 0.529, 8.306], [2.964, 1.71, 8.592], [3.17, 8.056, 1.183], [4.073, 1.799, 10.977], [7.317, 7.823, 6.615], [3.517, 6.435, 10.372], [3.154, 4.487, 5.434]], "Si": [[7.228, 3.815, 2.095], [3.265, 2.676, 9.88], [4.543, 5.182, 10.505], [9.512, 4.532, 8.571], [7.934, 1.965, 4.504], [10.843, 7.408, 3.756], [0.59, 9.214, 5.735], [0.127, 3.376, 3.434], [2.416, 7.084, 0.103], [11.007, 10.737, 8.085], [8.107, 6.306, 3.391], [5.066, 1.1, 5.327], [4.411, 7.201, 6.546], [9.373, 1.675, 9.357], [7.563, 1.433, 0.448], [9.75, 0.893, 2.651], [5.189, 11.136, 7.976], [0.454, 3.152, 9.621], [7.195, 6.179, 9.164], [3.036, 3.366, 4.274], [9.162, 4.314, 5.541], [3.505, 9.936, 5.902], [0.379, 9.258, 10.722], [6.58, 8.528, 7.911]]}}, "run_times": ["melt and quench on the learned potential PET-MAD-S 1.6, 6 runs (97 to 102 atoms): 2,838 to 7,536 s each on 4 vCPUs (AMD EPYC, Intel Xeon).", "r²SCAN+rVV10 relaxation in VASP, 6 runs (97 to 102 atoms): 224 to 1,117 s each on 16 vCPUs (AMD EPYC, Intel Xeon).", "r²SCAN response to a field in VASP, 4 runs (97 to 102 atoms): 716 to 1,279 s each on 16 vCPUs (AMD EPYC, Intel Xeon).", "r²SCAN+rVV10 force constants in VASP, 4 runs (97 to 102 atoms): 377 to 779 s each on 16 vCPUs (AMD EPYC, Intel Xeon).", "r²SCAN+rVV10 elastic constants in VASP, 6 runs (97 to 102 atoms): 709 to 1,104 s each on 16 vCPUs (AMD EPYC, Intel Xeon).", "HSE06 levels in VASP, 4 runs (97 to 102 atoms): 144 to 156 s each on 16 vCPUs (AMD EPYC, Intel Xeon).", "r²SCAN optical spectrum in VASP, 4 runs (97 to 102 atoms): 311 to 654 s each on 16 vCPUs (AMD EPYC, Intel Xeon).", "r²SCAN response to a field in VASP (again, by damped steps, as the Born charges had missed their sum rule) (102 atoms): 1,024 s on 16 vCPUs (Intel Xeon)."]}